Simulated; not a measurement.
{"formula": "C17H23NO4", "space_group": "P1", "property": "spin–orbit splittings at the band edges", "method": {"name": "r²SCAN with spin–orbit coupling", "program": "dft", "known_error": "In our tests on 11 semiconductors with no atom heavier than tellurium, r²SCAN's split-off energies were typically 5% under the measured ones (in Carrier and Wei, arXiv:cond-mat/0403409), while its gaps are usually too narrow, and its spin splittings have had only one test against measurement (Sakano et al., arXiv:1205.3005)."}, "notes": ["The bands, and so the gap, were made self-consistent with spin–orbit coupling, with no atom moved.", "Coordinates of k are in the reciprocal axes of the conventional cell.", "The remaining notes are on the crystal's structure and ground state.", "In a crystal of molecules, the gap in r²SCAN+rVV10 was typically 35 to 45% narrower than by G₀W₀ in our tests."], "values": {"r²SCAN_gap_without_the_coupling_eV": 4.16, "r²SCAN_gap_with_the_coupling_eV": 4.16, "valence_top_at": "zone-boundary point k = (0.5, −0.5, 0.5)", "conduction_bottom_at": "zone-boundary point k = (0.5, 0, −0.5)", "valence_spin_splitting_meV": 0, "valence_spin_splitting_coefficient_α_eV_Å": "under 0.05", "conduction_spin_splitting_meV": 0, "conduction_spin_splitting_coefficient_α_eV_Å": "under 0.05"}, "structure": {"cell": {"a": 5.377, "b": 5.881, "c": 12.021, "alpha": 95.64, "beta": 92.76, "gamma": 108.74}, "sites": [["C", "1a", 0, 0, 0], ["C", "1a", -0.0053, 0.7112, 0.8389], ["C", "1a", 0.0234, 0.8265, 0.0817], ["C", "1a", 0.0419, 0.5415, 0.9185], ["C", "1a", 0.1045, 0.9471, 0.6846], ["C", "1a", 0.1767, 0.6692, 0.0325], ["C", "1a", 0.1958, 0.1434, 0.5162], ["C", "1a", 0.2292, 0.844, 0.7754], ["C", "1a", 0.3296, 0.3598, 0.3494], ["C", "1a", 0.342, 0.1753, 0.4121], ["C", "1a", 0.482, 0.4133, 0.2594], ["C", "1a", 0.5015, 0.0391, 0.3795], ["C", "1a", 0.646, 0.2807, 0.2291], ["C", "1a", 0.6527, 0.0915, 0.2886], ["C", "1a", 0.8038, 0.5694, 0.7369], ["C", "1a", 0.8316, 0.7495, 0.6503], ["C", "1a", 0.8669, 0.6507, 0.5324], ["H", "1a", -0.0169, 0.1005, 0.494], ["H", "1a", 0.0902, 0.1224, 0.7164], ["H", "1a", 0.1208, 0.93, 0.1616], ["H", "1a", 0.1553, 0.438, 0.8774], ["H", "1a", 0.1948, 0.1268, 0.9896], ["H", "1a", 0.1857, 0.5349, 0.0878], ["H", "1a", 0.2079, 0.4685, 0.3743], ["H", "1a", 0.2599, 0.3166, 0.5702], ["H", "1a", 0.2989, 0.7045, 0.7342], ["H", "1a", 0.3801, 0.7815, 0.0243], ["H", "1a", 0.477, 0.5631, 0.2147], ["H", "1a", 0.5091, 0.8936, 0.4265], ["H", "1a", 0.5217, 0.312, 0.79], ["H", "1a", 0.5869, 0.9554, 0.8522], ["H", "1a", 0.6691, 0.823, 0.6511], ["H", "1a", 0.7688, 0.3263, 0.1603], ["H", "1a", 0.7801, -0.013, 0.2661], ["H", "1a", 0.7706, 0.7173, 0.4669], ["H", "1a", 0.8004, 0.4537, 0.5173], ["H", "1a", 0.8253, 0.7124, 0.0971], ["H", "1a", 0.881, 0.426, 0.704], ["H", "1a", 0.8485, 0.4138, 0.9313], ["H", "1a", 0.8737, 0.1026, 0.0288], ["O", "1a", 0.1481, 0.7299, 0.5249], ["O", "1a", 0.446, 0.0241, 0.839], ["O", "1a", 0.5411, 0.4661, 0.7608], ["O", "1a", 0.8753, 0.8758, 0.8924], ["N", "1a", 0.2525, 0.971, 0.5848]], "relaxed_in": "r²SCAN+rVV10", "starting_structure": "a measured one from the Crystallography Open Database"}, "ground_state": {"method": "r²SCAN+rVV10", "program": "dft", "energy_above_hull_meV_per_atom": 204, "magnetic_order": "none"}, "notes_on_the_results": {"notes": ["Without the coupling, neither edge is a threefold level that lies clear of the other bands, so no split-off energy is given.", "Spins at the valence edge: the band's two branches lie within 1 meV of each other. Near the zone-boundary point k = (0.5, −0.5, 0.5) they have no splitting that is linear in k, or one with a coefficient under 0.05 eV Å.", "Spins at the conduction edge: the band's two branches lie within 1 meV of each other. Near the zone-boundary point k = (0.5, 0, −0.5) they have no splitting that is linear in k, or one with a coefficient under 0.05 eV Å.", "The remaining notes are on the crystal's structure and ground state.", "Its volume ends 8% smaller than in the measured structure from which it began. The calculation leaves out thermal and zero-point expansion."]}, "run_times": {"this_property": ["r²SCAN single point, 2 runs (45 atoms): 8 s (32 k-points) and 17 s (120 k-points) on 16 vCPUs (AMD EPYC).", "r²SCAN single point with band energies, 2 runs (45 atoms, 32 k-points): 19 s (bands at 73 k-points) and 25 s (bands at 133 k-points) on 16 vCPUs (AMD EPYC).", "r²SCAN+SOC single point with band energies (45 atoms, 32 k-points, with a search for the band edges over many further k-points): 48 s on 16 vCPUs (AMD EPYC).", "Together these used 31 vCPU-minutes."]}}